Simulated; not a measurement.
{"formula": "Ni0.625Mg0.375MoO4", "space_group": "P2/c", "property": "random alloy", "of": {"alloy": "Ni1-xMgxMoO4", "x": 0.375}, "method": {"name": "r²SCAN+U (U = 2.4 eV on Ni and 2.7 eV on Mo) on a special quasirandom cell of 96 atoms, at 0 K and without the entropy of mixing; the gap is HSE06's without spin–orbit coupling, from that cell's highest filled level to its lowest empty one", "program": "The DFT code, and icet 4.0 for the arrangement", "known_error": "In our tests on 44 magnetic insulators of 3d metals, HSE06 missed the measured gap, mostly an edge of absorption, by 0.7 eV on average, and was usually too wide."}, "notes": ["The gap is that of one small arrangement, whose outermost levels may lie on a few atoms, so it can differ in a larger cell.", "In our tests two codes' mixing energies differed by up to 1.3 meV per atom, which here would be 0.03 eV in the interaction parameter.", "r²SCAN+U can choose the wrong magnetic order for an end member, or give one to a crystal that really has none.", "The distances are means over each shared site's 6 nearest atoms.", "The formation energy is relative to hcp Mg, Ni's fitted energy, Mo's fitted energy and O₂'s fitted energy."], "values": {"band_gap_eV": 3.43, "mixing_energy_meV_per_atom": 0.9, "interaction_parameter_eV_per_shared_site": 0.022, "formation_energy_eV_per_atom": -1.988, "net_spin_moment_μB_per_atom": 0.0, "mean_sizes_of_spin_moments_in_atomic_spheres_μB": {"Ni": 1.69}, "density_g_per_cm3": 5.32, "volume_Å3_per_atom": 10.71, "volume_above_vegards_law_percent": -0.1, "mean_nearest_neighbour_distances_Å": {"Ni–O": 2.06, "Mg–O": 2.08}}, "structure": {"cell": {"a": 4.637, "b": 5.687, "c": 4.875, "beta": 90.5}, "sites": [[{"Ni": 0.625, "Mg": 0.375}, "2e", 0, 0.1662, 0.25], ["Mo", "2f", 0.5, 0.6873, 0.25], ["O", "4g", 0.2428, 0.1219, 0.9042], ["O", "4g", 0.2815, 0.3924, 0.4361]], "relaxed_in": "r²SCAN+U", "starting_structure": "one between the relaxed NiMoO4 and MgMoO4, both begun in the structure of NiMoO4, which is a calculated one from the Materials Project"}, "ground_state": {"method": "r²SCAN+U", "program": "dft", "energy_above_hull_meV_per_atom": 1}, "notes_on_the_results": {"notes": ["The cell's spins were started in the antiferromagnetic order that was found for NiMoO4. No other start was tried, so a lower state may exist, and a real alloy's spins may be disordered. The mixing energy is taken from each end member's own lowest state, which for MgMoO4 has no moments.", "The search for the arrangement kept half of the Mg atoms on the sites of each direction of spin, as a random alloy has them on average. The cell is partly ordered, since its pairs' correlations miss a random alloy's by up to 0.31, so its mixing energy may differ from a random alloy's.", "The structure is the supercell's average, in NiMoO4's symmetry, and the atoms lie up to 0.05 Å from its sites. A learned potential took the relaxation's first steps, and DFT finished it."]}, "run_times": {"this_property": ["r²SCAN+U single point, 14 runs: from 7 s (12 atoms, 72 k-points, light settings) to 2.0 min (24 atoms, 150 k-points, spin-polarised) on 4 vCPUs, summing to 5.0 min.", "r²SCAN+U single point, 8 runs (spin-polarised): from 7 s (24 atoms, 45 k-points, light settings) to 10 min (96 atoms, 4×4×4 k-mesh) on 16 vCPUs, summing to 11 min.", "r²SCAN+U relaxation (12 atoms, 72 k-points, spin-polarised, 7 steps): 22 s on 4 vCPUs (Intel Xeon 6975P-C).", "r²SCAN+U relaxation (96 atoms, 12 k-points, spin-polarised, 5 steps): 8.6 min on 16 vCPUs (Intel Xeon).", "r²SCAN+U single point with band energies, 5 runs (spin-polarised): from 24 s (24 atoms, 150 k-points, bands at 91 k-points) to 15 min (96 atoms, 4×4×4 k-mesh, bands at 30 k-points) on 16 vCPUs, summing to 40 min.", "r²SCAN+U single point with band energies (24 atoms, 150 k-points, bands at 30 k-points, spin-polarised): 4 s on one H100 GPU.", "The learned potential PET-MAD, first guess at the structure, which DFT may not use (12 atoms): 15 s on 4 vCPUs (AMD EPYC).", "r²SCAN+U single point, 2 runs (12 atoms): 12 s (72 k-points, spin-polarised) and 18 s (300 k-points) on 4 vCPUs (Intel Xeon).", "r²SCAN+U relaxation (12 atoms, 72 k-points, 6 steps): 17 s on 4 vCPUs (Intel Xeon).", "r²SCAN+U single point with band energies (12 atoms, 300 k-points, bands at 139 k-points): 7 s on 16 vCPUs (Intel Xeon).", "r²SCAN+U single point with band energies, 2 runs (12 atoms, 300 k-points): 16 s (bands at 17 k-points) and 23 s (bands at 20 k-points) on 4 vCPUs (Intel Xeon).", "The learned potential PET-OMat, relaxations of the shaken end members, with the choice of their supercell (96 atoms): 43 s on 4 vCPUs (AMD EPYC).", "icet and the learned potential PET-OMat, search for a special quasirandom structure, and its relaxation to start DFT from, 2 runs (96 atoms): 41 to 46 s each on 4 vCPUs (AMD EPYC).", "HSE06 single point with band energies (96 atoms, 8 k-points, bands at 1 k-point, spin-polarised): 9.1 min on 32 vCPUs (Intel Xeon).", "Together these used 21 vCPU-hours and 4 s of an H100.", "Its runs, timed or not, include those on its pure end members."]}}